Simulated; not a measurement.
{"formula": "Tl4PbTe3", "space_group": "I4/mcm", "property": "relaxed structure and ground state", "method": {"name": "LAK", "program": "VASP 6.6.1", "in_general": "The crystal is relaxed with density functional theory in VASP, a plane-wave PAW code, using LAK, a meta-GGA functional, with spin. DFT starts from a learned potential's guess (PET-MAD or PET-OMat) where that lies near the starting structure, and from the starting structure too where the guess goes far. A few collinear magnetic orders are tried wherever a moment survives, and the relaxation keeps the starting symmetry unless such an order lowers it. All this is at 0 K, for perfectly ordered crystals, without zero-point energy, spin–orbit coupling, a Hubbard U or long-range dispersion forces. VASP gives the energies, forces and stresses, and our own optimiser moves the atoms and the cell, with the stress corrected for the finite cutoff.", "caveats": ["Spin–orbit coupling, which is left out, may narrow or close this gap. In our tests on 186 insulators with lead, pooled over methods from PBE and r²SCAN to hybrids and G₀W₀, it took 0.3 eV off the gap in the median, and up to 1.4."]}, "structure": {"cell": {"a": 9.263, "c": 13.933}, "sites": [["Tl", "16l", 0.1477, 0.6477, 0.1563], ["Pb", "4c", 0, 0, 0], ["Te", "4a", 0, 0, 0.25], ["Te", "8h", 0.331, 0.831, 0]], "relaxed_in": "LAK", "starting_structure": "a measured one from the Crystallography Open Database", "before_relaxation": {"space_group": "I4/mcm", "cell": {"a": 8.849, "c": 13.059}, "sites": [["Tl", "16l", 0.1476, 0.6476, 0.162], ["Pb", "4c", 0, 0, 0], ["Te", "4a", 0, 0, 0.25], ["Te", "8h", 0.336, 0.836, 0]]}}, "values": {"volume_Å3_per_atom": 37.36, "density_g_per_cm3": 7.82, "formation_energy_eV_per_atom": -0.416, "band_gap_eV": 0.77, "least_direct_gap_eV": 0.77, "magnetic_order": "none"}, "measured": ["Measured at an unlisted temperature: a = 8.849 Å and c = 13.059 Å (Inorganic Materials (USSR) 24, 1265, 1988; COD 1539243). The relaxed volume is 16.9% larger. In the measured cell, the relaxed fractional coordinates put every atom within 0.08 Å of its measured place."], "notes_on_the_results": {"notes": ["Relaxed Tl₄PbTe₃: space group I4/mcm, 16 atoms in the primitive cell, 37.36 Å³ per atom, 7.82 g/cm³", "Neighbours: Tl has 5 Te (1 at 3.24, 2 at 3.66 and 2 at 3.77 Å) and 4 Tl (1 at 3.74, 2 at 3.78 and 1 at 3.87 Å). Pb has 6 Te (4 at 3.44 and 2 at 3.48 Å) [PbTe₆ octahedron]. Te1 has 2 Pb at 3.48 Å and 8 Tl at 3.77 Å. Te2 has 6 Tl (2 at 3.24 and 4 at 3.66 Å) and 2 Pb at 3.44 Å.", "Formation energy: −0.416 eV per atom, from hcp Tl (space group P6_3/mmc), fcc Pb (space group Fm-3m) and trigonal Te (space group P3_121).", "Magnetism: no moments survive from a start with parallel spins.", "Band gap (LAK): 0.77 eV, direct, at Γ. Spin–orbit coupling, which is left out, may narrow or close this gap. In our tests on 186 insulators with lead, pooled over methods from PBE and r²SCAN to hybrids and G₀W₀, it took 0.3 eV off the gap in the median, and up to 1.4."]}, "run_times": {"this_calculation": ["VASP, LAK single point (16 atoms, 2×2×2 k-mesh, spin-polarised, light settings): 5.3 min on 4 vCPUs (AMD EPYC).", "The learned potential PET-OMat, finite-difference Hessian to precondition DFT's relaxation, 2 runs (16 atoms): 9 to 10 s each on 4 vCPUs (Intel Xeon).", "VASP, LAK relaxation, 2 runs (16 atoms): 13 min (75 k-points, 3 steps) and 16 min (3×3×3 k-mesh, 6 steps) on 16 vCPUs.", "VASP, LAK single point with band energies (16 atoms, 75 k-points, bands at 45 k-points): 19 min on 16 vCPUs (AMD EPYC).", "Together these used 13 vCPU-hours."]}}